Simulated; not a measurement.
{"formula": "Mg6Bi2PN", "space_group": "Fm-3m", "property": "band gap under pressure", "method": {"name": "r²SCAN, from cells of slightly less and more volume with the shape and atoms relaxed, at 0 K", "program": "dft", "known_error": "In our tests of r²SCAN on nine mostly stiff crystals without moments, the gap's dE/d ln V was on average 1.0 eV from the measured one and its dE/dP 7 meV per GPa, though a soft crystal's error per GPa can be many times that."}, "notes": ["The remaining notes are on the crystal's structure and ground state.", "The ground state's two gaps alone don't show whether spin–orbit coupling has inverted the bands.", "Without spin–orbit coupling, the gap in r²SCAN of a compound of Pb, Bi or Po can be far wider than the real one, as it is in PbTe and Bi₂Te₃.", "With spin–orbit coupling a gap in r²SCAN is usually too narrow, unless the bands are inverted, so it needn't be nearer the real one than the gap without."], "caution": "Some of these results are doubtful; see the notes after them.", "structure": {"cell": {"a": 9.273}, "sites": [["Mg", "24e", 0.27, 0, 0], ["Bi", "8c", 0.25, 0.25, 0.25], ["P", "4a", 0, 0, 0], ["N", "4b", 0.5, 0.5, 0.5]], "relaxed_in": "r²SCAN", "starting_structure": "a calculated one from the Materials Project"}, "values": {"gap_slope_with_pressure_meV_per_GPa": null, "gap_slope_with_log_volume_eV": null, "least_direct_gap_slope_with_log_volume_eV": null, "hydrostatic_bulk_modulus_GPa": 65.4}, "ground_state": {"method": "r²SCAN", "program": "dft", "energy_above_hull_meV_per_atom": 35, "band_gap_eV": 0.92, "band_gap_with_spin_orbit_eV": 0.55, "magnetic_order": "none"}, "notes_on_the_results": {"notes": ["With 2% less and more volume (steps of 0.02 in ln V), and the shape and atoms relaxed, the pressure changes by +1.36 and −1.25 GPa, which is a bulk modulus of 65.4 GPa.", "The r²SCAN gap changes by +98 meV when squeezed and by −118 meV when stretched. Those make no single slope. The squeezed side alone gives a dE/d ln V of −4.89 eV and the stretched side −5.89, and neither counts as a result.", "The least direct gap changes by +98 meV when squeezed and by −118 meV when stretched. Those make no single slope. The squeezed side alone gives a dE/d ln V of −4.89 eV and the stretched side −5.89, and neither counts as a result.", "Spin–orbit coupling may invert the bands, and these values, which leave it out, could then be far off."]}, "run_times": {"this_property": ["r²SCAN relaxation in a fixed cell, 3 runs (10 atoms, 6×6×6 k-mesh): from 8 s (1 step) to 16 s (3 steps) on 4 vCPUs (AMD EPYC), summing to 37 s.", "r²SCAN single point with band energies, 3 runs (10 atoms, bands at 22 k-points): from 7 s (4×4×4 k-mesh) to 8 s (5×5×5 k-mesh) on 4 vCPUs (AMD EPYC), summing to 22 s.", "Together these used 3.9 vCPU-minutes."]}}